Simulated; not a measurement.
{"formula": "CaZrIr", "space_group": "P4/nmm", "property": "Mössbauer parameters", "of": {"nucleus": "193Ir"}, "method": {"name": "r²SCAN", "program": "dft", "known_error": "These runs use's own PAW data, which differ from the ground state's."}, "notes": ["Spin–orbit coupling is left out, which can move the gradients at and beside Ir. In our tests it moved some heavy elements' by next to nothing, and Bi's in Bi₂Se₃ by over half."], "structure": {"origin_choice": 2, "cell": {"a": 4.593, "c": 7.023}, "sites": [["Ca", "2c", 0.25, 0.25, 0.3705], ["Zr", "2a", 0.75, 0.25, 0], ["Ir", "2c", 0.25, 0.25, 0.8078]], "relaxed_in": "r²SCAN", "starting_structure": "a calculated one from the Alexandria database"}, "values": {"sites": {"Ir": {"isomer_shift_mm_per_s": 2.71, "quadrupole_splitting_mm_per_s": -0.26, "Vzz_1e21_V_per_m2": -1.66, "asymmetry": 0, "Vzz_axis": "along c"}}}, "ground_state": {"method": "r²SCAN", "program": "dft", "energy_above_hull_meV_per_atom": null, "magnetic_order": "none"}, "notes_on_the_results": {"notes": ["The parameters are for atoms at rest. Velocities are for the γ ray of 73 keV. The splitting has the sign of eQVzz, for the ground level's tabulated quadrupole moment Q of +751 mb (Stone, IAEA, INDC(NDS)-0833, 2021).", "By Löwdin's projections in the DFT code, Ir's d orbitals hold 8.14 electrons, and dxy + dx²−y² − (dxz + dyz)/2 − dz² is −0.09, with z along the axis of Vzz. These counts move charge from anions to cations, so they compare only between sites with like neighbours, and to about 0.03 electron. A positive imbalance makes Vzz more positive, but uneven p orbitals, which aren't counted, often outweigh it.", "The isomer shift is against Ir metal, from the density at the nucleus by a straight line that is fitted to the measured shifts of 7 sites. So few sites make the known error itself unsure, and five of them are complex ions, which we calculated in salts of our own choice.", "The remaining notes are on the crystal's structure and ground state.", "We don't give the energy above the hull, which is in doubt."]}, "run_times": {"this_property": ["r²SCAN single point with electric field gradients (6 atoms, 2,592 k-points): 76 s on 4 vCPUs (Intel Xeon).", "r²SCAN single point with electric field gradients on a coarser k-mesh as a check (6 atoms, 1,200 k-points): 19 s on 4 vCPUs (Intel Xeon).", "r²SCAN single point (6 atoms, 576 k-points): 18 s on 4 vCPUs (AMD EPYC).", "Together these used 7.5 vCPU-minutes."]}}